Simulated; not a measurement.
{"formula": "BiOCl", "space_group": "P4/nmm", "property": "point defect", "of": {"defect": "interstitial Bi"}, "method": {"name": "r²SCAN+rVV10 supercell at one k-point, searched from several starting structures in PBEsol, corrected for its size, and set against HSE06's band edges", "program": "VASP 6.6.1, with our DFT code for the band edges and the permittivity, and pydefect 0.10.1 for the correction"}, "notes": ["Charges from +3 to −3 were calculated, in a supercell of 48 atoms whose images lie 10.7 Å apart. There, at one mean-value k-point, away from Γ, VASP relaxed 23 defect structures with PBEsol, and then, with r²SCAN+rVV10, the best at each charge that the defect held. A relaxation stops, often at its first step in the second functional, once it is predicted to gain under 4 meV more in the first or 8 meV in the second, and that gain is counted. One that runs out of steps may have up to 50 meV left. The size correction (after Kumagai and Oba) uses a static permittivity of 12 to 59 by axis.", "The remaining notes are on the crystal's structure and ground state.", "Without spin–orbit coupling, a wide gap in r²SCAN+rVV10 of an oxide of Bi is typically within about 10% of the measured edge of absorption.", "With spin–orbit coupling a gap in r²SCAN+rVV10 is usually too narrow, so it needn't be nearer the real one than the gap without."], "caution": "Some of these results are doubtful; see the notes after them.", "values": {"stable_charges": null, "transition_levels": null, "formation_energy_with_fermi_level_at_valence_band_top_eV": null, "formation_energy_with_fermi_level_in_mid_gap_eV": null}, "structure": {"origin_choice": 2, "cell": {"a": 3.887, "c": 7.377}, "sites": [["Bi", "2c", 0.25, 0.25, 0.17], ["O", "2a", 0.75, 0.25, 0], ["Cl", "2c", 0.25, 0.25, 0.6492]], "relaxed_in": "r²SCAN+rVV10", "starting_structure": "a measured one from the Crystallography Open Database"}, "ground_state": {"method": "r²SCAN+rVV10", "program": "our DFT code", "energy_above_hull_meV_per_atom": 0, "magnetic_order": "none"}, "notes_on_the_results": {"notes": ["The band edges are HSE06's, by our DFT code, 3.6 eV apart. Aligned by the mean electrostatic potential, HSE06's valence-band top lies 0.43 eV below r²SCAN+rVV10's, and its conduction-band bottom 0.18 eV above r²SCAN+rVV10's, whose gap is 2.96 eV with the supercell's settings. These values leave out spin–orbit coupling, which narrows the ground state's gap by 0.33 eV. Unless it is said below, a deep level stays put while those edges move, so its depth changes by that edge's shift.", "The defect's levels aren't settled, since at a charge of −2 the whole cell rearranged. Started from the same rearrangement, the perfect supercell gains nothing that matters in PBEsol, so the rearrangement is the defect's own, and reaches too far for this cell.", "The study goes on without counting those runs of the defect, so none of the numbers below is settled. As the Fermi level rises through the gap, the defect's charge goes from +3 to +2, then +1, then −1. (+3/+2) lies 2.10 eV above the valence-band top and 1.48 eV below the conduction-band bottom. (+2/+1) lies 2.53 eV above the valence-band top and 1.05 eV below the conduction-band bottom. (+1/−1) lies 3.21 eV above the valence-band top and 0.37 eV below the conduction-band bottom. It takes more than one electron at once (negative U), and there the charge 0 lies 0.17 eV higher.", "At a charge of +3, it has 4 Cl at 2.55 Å. At a charge of +2, with one unpaired electron and 49% of the atoms' spin on one Bi, it has 4 Cl at 2.60 Å. At a charge of +1, it has 4 Cl at 2.64 Å. At a charge of −1, it has 1 Cl at 2.53 Å, and one Cl atom has moved 2.2 Å away from it.", "Formation energy, not settled: 2.81 eV with the Fermi level in mid-gap (−2.56 eV at the valence-band top and 4.92 eV at the conduction-band bottom), under the conditions of growth that favour the defect most, with a chemical potential, counted from the element at 0 K, of 0.00 eV for Bi, in equilibrium with elemental Bi. Under the conditions that favour it least, it costs 2.21 eV more. Where the energy is below zero, the defect would form until it had moved the Fermi level.", "At a charge of +2 the defect can capture a hole from the valence-band top, which frees 2.10 eV. Its luminescence isn't settled, since its levels aren't, so these numbers are only for information. The atoms then move, by 2.5 amu^½ Å in mass-weighted distance, and give 0.54 eV to phonons, so the emission peaks at 1.56 eV. Of that relaxation, 0.34 eV is the correction for the cell's size, mostly for the ions' polarisation beyond it. The motion and its forces are only those within the cell. By the forces that set off that motion, the phonons' mean energy is 36 meV, and so the Huang–Rhys factor is 15. That makes the band 0.33 eV wide at half its height in the cold, and 0.42 eV at 300 K. The two states' parabolas cross 1.1 eV up, which is the classical barrier to capture without light. Any error in HSE06's gap passes into these energies.", "At a charge of −2 at least one starting structure didn't settle, or rearranged the whole cell, and is left out. The search stops at a charge of +3, though the defect has more electrons to lose. So a level may be missing, and the formation energy too high where the Fermi level is low.", "These further numbers aren't settled. Another state at a charge of −2 isn't counted, since the whole cell rearranged. If it is counted, then by r²SCAN+rVV10's own states, at +3, +2, +1, 0, −1, −2 and −3, (−1/−2) lies 0.19 eV below the conduction-band bottom.", "Each charge's spin was chosen at a k-point that splits degenerate levels, and in PBEsol unless another came close there, so a higher one may be the true one. Only its likeliest places were calculated, so a lower one may have been missed. At a charge of −1 it has pushed one Cl so far that it may have taken that atom's site, and left that atom as the interstitial. The two may then cost less apart. Only the nearest neighbours are listed, so longer bonds may be left out."], "on_the_method": {"known_error": "This sort of defect wasn't checked systematically, but donors' levels deeper than 0.1 eV were 0.4 eV from measured ones on average, and anion vacancies' 0.6 eV; formation energies were 0.5 eV off for Schottky and Frenkel pairs, nearly all in halides, and a like calculation of neutral oxygen vacancies was 0.8 eV off."}}, "run_times": {"this_property": ["Our DFT code, r²SCAN single point, 2 runs (6 atoms): 3 s (72 k-points) and 6 s (384 k-points) on 4 vCPUs (AMD EPYC).", "Our DFT code, r²SCAN single point with band energies, 4 runs (6 atoms, 72 k-points): from 4 s (bands at 10 k-points) to 7 s (bands at 51 k-points) on 4 vCPUs (AMD EPYC), summing to 22 s.", "Our DFT code, HSE06 single point with band energies (6 atoms, 75 k-points, bands at 4 k-points): 16 s on 16 vCPUs (AMD EPYC).", "Our DFT code, r²SCAN single point with band energies (6 atoms, 216 k-points, bands at 4 k-points): 6 s on 4 vCPUs (AMD EPYC).", "Our DFT code, r²SCAN DFPT Γ-point phonons, permittivity and Born charges with their ground state (6 atoms, 72 k-points, further k-points of its own for the field's response): 26 s on 4 vCPUs (AMD EPYC).", "Our DFT code, r²SCAN DFPT Γ-point phonons with their ground state (6 atoms, 300 k-points): 18 s on 16 vCPUs (AMD EPYC).", "pydefect, finite-size charge corrections, 31 runs: 2 to 4 s each on 4 vCPUs (AMD EPYC), summing to 76 s.", "Its runs, timed or not, include those on the perfect crystal, and any on an element, but not those behind its hull of competing phases."]}}